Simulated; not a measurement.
{"formula": "Ca6PdBi2", "space_group": "P-62m", "property": "magnetic moments under pressure", "method": {"name": "r²SCAN+rVV10, from cells of slightly less and more volume with the shape and atoms relaxed, at 0 K", "program": "dft", "known_error": "In our tests of r²SCAN on three strongly magnetic metals, the net moment's fall with pressure was within 12% of the measured one in two of them, but three times too small in YFe₂, and in 29 crystals whose d ln m/d ln V was 1 or more, another meta-GGA found no magnetic order in half, and typically differed by a factor of two in the rest."}, "notes": ["The values leave out spin–orbit coupling."], "caution": "The crystal's structure or ground state is in some doubt; see the notes after the results.", "values": {"log_moment_slope_with_log_volume": 0.58, "hydrostatic_bulk_modulus_GPa": 37.6}, "structure": {"cell": {"a": 8.398, "c": 4.525}, "sites": [["Ca", "3f", 0.4061, 0, 0], ["Ca", "3g", 0.757, 0, 0.5], ["Pd", "1a", 0, 0, 0], ["Bi", "2d", "1/3", "2/3", 0.5]], "relaxed_in": "r²SCAN+rVV10", "starting_structure": "a calculated one from the Alexandria database"}, "ground_state": {"method": "r²SCAN+rVV10", "program": "dft", "energy_above_hull_meV_per_atom": 52, "magnetic_order": "ferromagnetic", "kind_of_order_is_decided_in_this_method": false}, "notes_on_the_results": {"notes": ["With 2% less and more volume (steps of 0.02 in ln V), and the shape and atoms relaxed, in the same magnetic order, the pressure changes by +0.78 and −0.72 GPa, which is a bulk modulus of 37.6 GPa. Each 1% of volume changes a by 0.33% and c by 0.34%.", "The integral of the spin density's size, which is 0.11 μB per atom, changes by −1.16% when squeezed and by +1.16% when stretched, so d ln m/d ln V is 0.58. The net moment changes by −0.001 and +0.001 μB per formula unit.", "The remaining notes are on the crystal's structure and ground state.", "The magnetic order is undecided, since a rougher run with opposed spins, which are slight within the atomic spheres, ended near or below parallel spins and wasn't followed up. DFT often gives a metal weak moments that the real one lacks, so this one's may not be real."]}, "run_times": {"this_property": ["r²SCAN+rVV10 relaxation in a fixed cell, 5 runs (9 atoms, 396 k-points, spin-polarised): from 27 s to 62 s (both of those: 2 steps) on 16 vCPUs, summing to 3.4 min."]}}